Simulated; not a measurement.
{"formula": "Nb2OF8", "space_group": "P2/c", "property": "point defect", "of": {"defect": "F on O's site"}, "method": {"name": "r²SCAN+rVV10 supercell at one k-point, searched from several starting structures in PBEsol, corrected for its size, and set against HSE06's band edges", "program": "VASP 6.6.1, with our DFT code for the band edges and the permittivity, and pydefect 0.10.1 for the correction"}, "notes": ["Charges from +1 to −3 were calculated, in a supercell of 88 atoms whose images lie 9.9 Å apart. There, at one mean-value k-point, away from Γ, VASP relaxed 20 defect structures with PBEsol, and then, with r²SCAN+rVV10, the best at each charge that the defect held. A relaxation stops, often at its first step in the second functional, once it is predicted to gain under 4 meV more in the first or 8 meV in the second, and that gain is counted. One that runs out of steps may have up to 50 meV left. The size correction (after Kumagai and Oba) uses a static permittivity of 5.1 to 8.0 by axis.", "Only the nearest neighbours are listed, so longer bonds may be left out.", "The remaining notes are on the crystal's structure and ground state.", "In a wide-gap oxide of Ti, V, Nb, Ta, Mo or W, the gap in r²SCAN+rVV10 is typically 0 to 15% below the measured edge of absorption, by our tests."], "caution": "Some of these results are doubtful; see the notes after them.", "values": {"stable_charges": null, "transition_levels": null, "formation_energy_with_fermi_level_at_valence_band_top_eV": null, "formation_energy_with_fermi_level_in_mid_gap_eV": null}, "structure": {"cell": {"a": 8.514, "b": 4.965, "c": 15.336, "beta": 105.94}, "sites": [["Nb", "4g", 0.036, 0.0937, 0.1538], ["Nb", "4g", 0.422, 0.2376, 0.6197], ["O", "4g", 0.2048, 0.06, 0.6277], ["F", "2e", 0, 0.8149, 0.25], ["F", "2f", 0.5, 0.9249, 0.25], ["F", "4g", 0.0197, 0.4261, 0.0987], ["F", "4g", 0.1374, 0.069, 0.9286], ["F", "4g", 0.1485, 0.2335, 0.2775], ["F", "4g", 0.3273, 0.3804, 0.5074], ["F", "4g", 0.3518, 0.5175, 0.682], ["F", "4g", 0.3656, 0.3508, 0.8595], ["F", "4g", 0.4642, 0.105, 0.081]], "relaxed_in": "r²SCAN+rVV10", "starting_structure": "a calculated one from the Materials Project"}, "ground_state": {"method": "r²SCAN+rVV10", "program": "our DFT code", "energy_above_hull_meV_per_atom": 42, "magnetic_order": "none"}, "notes_on_the_results": {"notes": ["The band edges are HSE06's, by our DFT code, 6.4 eV apart. Aligned by the mean electrostatic potential, HSE06's valence-band top lies 0.87 eV below r²SCAN+rVV10's, and its conduction-band bottom 0.43 eV above r²SCAN+rVV10's, whose gap is 5.08 eV with the supercell's settings. Unless it is said below, a deep level stays put while those edges move, so its depth changes by that edge's shift.", "The defect's levels aren't settled, since at a charge of −1 a run didn't finish or didn't settle.", "The study goes on without counting those runs of the defect, so none of the numbers below is settled. As the Fermi level rises through the gap, the defect's charge goes from +1 to 0, then −1. (+1/0) lies 4.58 eV above the valence-band top and 1.80 eV below the conduction-band bottom. (0/−1) lies 6.27 eV above the valence-band top and 0.11 eV below the conduction-band bottom. A missing state could only deepen the donor level.", "At a charge of +1, it has 1 Nb at 1.89 Å, where O had 2 Nb at 1.77 to 2.08 Å (of which 1 Nb is now 2.43 Å away). At a charge of 0, with one unpaired electron and 88% of the atoms' spin on one Nb, it has 2 Nb at 2.04 to 2.12 Å, where O had 2 Nb at 1.77 to 2.08 Å. At a charge of −1, it has 2 Nb at 2.00 to 2.15 Å, where O had 2 Nb at 1.77 to 2.08 Å.", "Formation energy, not settled: −1.35 eV with the Fermi level in mid-gap (−4.54 eV at the valence-band top and −0.07 eV at the conduction-band bottom), under the conditions of growth that favour the defect most, with chemical potentials, counted from the elements at 0 K, of −3.80 eV for F and −3.89 eV for O, in equilibrium with solid NbF₅ from the Materials Project, solid NbOF₃ from our own calculations and solid Nb₂F₅ from the Materials Project. Under the conditions that favour it least, it costs 1.40 eV more. Where the energy is below zero, the defect would form until it had moved the Fermi level. These energies put the crystal 42 meV per atom above its competing phases of other formulas, so it is taken as level with them, which narrows the chemical potentials' range or fixes them.", "At a charge of 0 the defect can capture a hole from the valence-band top, which frees 4.58 eV. Its luminescence isn't settled, since its levels aren't, so these numbers are only for information. The atoms then move, by 4.5 amu^½ Å in mass-weighted distance, and give 1.23 eV to phonons, so the emission peaks at 3.35 eV. Of that relaxation, 0.35 eV is the correction for the cell's size, mostly for the ions' polarisation beyond it. The motion and its forces are only those within the cell. By the forces that set off that motion, the phonons' mean energy is 60 meV, and so the Huang–Rhys factor is 20. That makes the band 0.64 eV wide at half its height in the cold, and 0.71 eV at 300 K. The two states' parabolas cross 2.3 eV up, which is the classical barrier to capture without light. Any error in HSE06's gap passes into these energies.", "At a charge of −1 at least one starting structure didn't settle, or rearranged the whole cell, and is left out. (0/−1) lies inside r²SCAN+rVV10's own conduction band, and is in the gap only if it really stays put while that edge moves to HSE06's.", "The remaining notes are on the crystal's structure and ground state.", "The crystal's relaxation moved far from the starting structure."], "on_the_method": {"known_error": "This sort of defect wasn't checked systematically, but donors' levels deeper than 0.1 eV were 0.4 eV from measured ones on average, and anion vacancies' 0.6 eV; formation energies were 0.5 eV off for Schottky and Frenkel pairs, nearly all in halides, and a like calculation of neutral oxygen vacancies was 0.8 eV off."}}, "run_times": {"this_property": ["Our DFT code, r²SCAN single point (44 atoms, 18 k-points): 27 s on 4 vCPUs (Intel Xeon 6975P-C).", "Our DFT code, r²SCAN single point (44 atoms, 64 k-points): 20 s on 16 vCPUs (AMD EPYC).", "Our DFT code, r²SCAN single point with band energies, 4 runs (44 atoms): from 12 s (18 k-points, bands at 11 k-points) to 29 s (18 k-points, bands at 60 k-points) on 16 vCPUs, summing to 83 s.", "Our DFT code, HSE06 single point with band energies (44 atoms, 8 k-points, bands at 2 k-points): 2.2 min on 16 vCPUs (AMD EPYC).", "Our DFT code, r²SCAN DFPT Γ-point phonons, permittivity and Born charges with their ground state (44 atoms, 18 k-points, further k-points of its own for the field's response): 3.5 min on 16 vCPUs (Intel Xeon).", "pydefect, finite-size charge corrections, 20 runs: 2 to 3 s each on 4 vCPUs (AMD EPYC), summing to 47 s.", "Its runs, timed or not, include those on the perfect crystal, and any on an element, but not those behind its hull of competing phases."]}}